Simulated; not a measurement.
{"formula": "ThSiSe", "space_group": "I4/mmm", "property": "Seebeck coefficient against doping and temperature", "of": {"carriers": "electrons"}, "method": {"name": "Boltzmann equation at a constant relaxation time, on HSE06's bands with spin–orbit coupling, as our own script fitted them to its levels and r²SCAN's", "program": "The DFT code and BoltzTraP2 26.3.1", "known_error": "In our tests on five undoped semimetals at 300 K, it had the wrong sign in two, and missed the measured coefficients by 8 to 79 μV/K, while it gave another, Fe₂VAl, a false gap of about 1 eV. In later tests with the DFT code on ScAs and WSi₂, whose bands overlap by over 1 eV, it had the right signs, and missed their small coefficients by up to 7 μV/K. Our only test on a doped crystal whose bands overlap by over 0.1 eV in r²SCAN was Cu₃SbSe₄, which is really a semiconductor, and there it missed measured coefficients by up to 370 μV/K."}, "notes": ["BoltzTraP2 interpolated the bands from 656 k-points that symmetry leaves distinct, and misses further points near the edges by about 10 meV.", "Each mass is that of one parabolic band with as many electrons and the same conductivity or Seebeck coefficient. Those are of the electrons alone, and count the undoped crystal's own among them.", "While one sign of carrier conducts, the coefficient depends on how the relaxation time changes with energy, and not on its length. The second set of values has scattering in proportion to the density of states, which in doped crystals missed measurements by more, nearly always falling short, and sometimes had the wrong sign. Among undoped semimetals it had the measured sign in CoSi, NbP, NbAs, TaAs and ScAs, but on r²SCAN's bands not in Fe₂VAl.", "Doping only moves the Fermi level in the static crystal's bands, which is crude at 10²¹ per cm³. Phonon drag and polarons are left out, and whether the crystal can be so doped or so heated isn't calculated.", "The remaining notes are on the crystal's structure and ground state.", "A real form can lie above another if it is made at high pressure or temperature. DFT can also misrank two forms, as r²SCAN puts rutile above anatase, and hcp Co above bcc."], "caution": "Some of these results are doubtful; see the notes after them.", "values": {"net_doping_per_cm3": [1e+18, 1e+19, 1e+20, 1e+21], "seebeck_coefficient_microvolt_per_K": {"300 K": [22, 22, 18, -52], "600 K": [32, 31, 22, -61], "900 K": [26, 25, 17, -51]}, "seebeck_coefficient_with_scattering_by_density_of_states_microvolt_per_K": {"300 K": [14, 14, 11, -15], "600 K": [24, 23, 19, -29], "900 K": [26, 26, 22, -25]}, "seebeck_coefficient_by_axis_microvolt_per_K": {"a": {"300 K": [23, 23, 19, -53], "600 K": [33, 32, 23, -61], "900 K": [27, 26, 18, -51]}, "c": {"300 K": [-16, -16, -15, -31], "600 K": [-27, -27, -30, -42], "900 K": [-35, -35, -39, -48]}}, "conductivity_over_relaxation_time_1e18_per_ohm_m_s": {"300 K": [170, 160, 160, 240], "600 K": [190, 190, 180, 250], "900 K": [220, 220, 220, 260]}, "conductivity_over_relaxation_time_by_axis_1e18_per_ohm_m_s": {"a": {"300 K": [240, 240, 230, 360], "600 K": [280, 280, 270, 360], "900 K": [330, 330, 320, 390]}, "c": {"300 K": [11, 11, 12, 20], "600 K": [12, 12, 12, 19], "900 K": [13, 13, 13, 18]}}, "undoped_seebeck_coefficient_microvolt_per_K": {"300 K": 22, "600 K": 32, "900 K": 26}, "undoped_seebeck_coefficient_with_scattering_by_density_of_states_microvolt_per_K": {"300 K": 14, "600 K": 24, "900 K": 26}, "undoped_seebeck_coefficient_by_axis_microvolt_per_K": {"a": {"300 K": 23, "600 K": 33, "900 K": 27}, "c": {"300 K": -16, "600 K": -27, "900 K": -35}}, "undoped_conductivity_over_relaxation_time_1e18_per_ohm_m_s": {"300 K": 170, "600 K": 190, "900 K": 220}, "undoped_conductivity_over_relaxation_time_by_axis_1e18_per_ohm_m_s": {"a": {"300 K": 240, "600 K": 280, "900 K": 330}, "c": {"300 K": 11, "600 K": 12, "900 K": 13}}, "undoped_carriers_of_each_sign_per_cm3": {"300 K": 2e+20, "600 K": 2.6e+20, "900 K": 3.5e+20}, "fermi_level_above_the_conduction_band_bottom_eV": {"300 K": [0.25, 0.25, 0.27, 0.43], "600 K": [0.25, 0.25, 0.27, 0.42], "900 K": [0.25, 0.25, 0.27, 0.41]}, "conductivity_mass_in_electron_masses": {"300 K": [0.11, 0.11, 0.11, 0.12], "600 K": [0.11, 0.11, 0.11, 0.12], "900 K": [0.12, 0.12, 0.12, 0.13]}, "seebeck_mass_in_electron_masses": {"300 K": [1.1, 1.1, 1.1, 1.8], "600 K": [1.2, 1.2, 1.2, 1.4], "900 K": [1.2, 1.2, 1.2, 1.2]}, "highest_power_factor_over_relaxation_time_1e10_W_per_m_K2_s": {"300 K": 67, "600 K": 92, "900 K": 68}, "doping_at_that_power_factor_per_cm3": {"300 K": 1e+21, "600 K": 1e+21, "900 K": 1e+21}, "seebeck_coefficient_at_that_power_factor_microvolt_per_K": {"300 K": -52, "600 K": -61, "900 K": -51}, "overlap_of_these_bands_eV": 0.38}, "structure": {"cell": {"a": 4.002, "c": 17.745}, "sites": [["Th", "4e", 0, 0, 0.1302], ["Si", "4c", 0, 0.5, 0], ["Se", "4e", 0, 0, 0.3113]], "relaxed_in": "r²SCAN", "starting_structure": "a calculated one from the Materials Project"}, "ground_state": {"method": "r²SCAN", "program": "dft", "energy_above_hull_meV_per_atom": 18, "magnetic_order": "none"}, "notes_on_the_results": {"notes": ["The bands are r²SCAN's, corrected by a fit to HSE06's own levels at 54 k-points. Near the edges the fit misses a point that is left out of it by about 9 meV, on average.", "The bands have an overlap of 0.38 eV, against an overlap of 0.33 eV in r²SCAN with spin–orbit coupling. A narrow gap or an overlap can change much with the method, and these results with it. HSE06 places f bands only roughly, so these results would be unreliable if the narrow f bands of Th lay near a band edge, which this calculation doesn't tell.", "Within 0.3 eV of their bottom, the conduction bands have minima at the zone-boundary point k = (0, 0, 1) (one valley), at a point near k = (0.49, 0.05, 0.52) (8 valleys, 0.16 eV higher) and at a point near k = (0.42, 0.08, 0.98) (8 valleys, 0.22 eV higher). Here k is in the reciprocal axes of the conventional cell. Valleys with a barrier of under 15 meV between them count as one.", "If the real crystal has a gap, even HSE06 may leave it too narrow or closed, since the structure was relaxed without one, which can move the bonds that set it.", "The undoped crystal's own electrons and holes change the coefficient by 10 μV/K or more up to 10²⁰ per cm³ at 300 K, up to 10²¹ at 600 K and up to 10²¹ at 900 K, and the second set's often at heavier doping and lower temperature too. Those values, of which some even have their sign reversed, hang on the overlap, and on giving electrons and holes the same relaxation time.", "The undoped values hang on the overlap, and the coefficient above all on the assumption that electrons and holes have the same relaxation time.", "The values without an axis are for grains of all orientations side by side. It can conduct under 5% as well along c as it does at best, so the coefficient there is of little use, and a few carriers of the other sign can set it.", "The highest power factor is sought among the dopings of 10¹⁷ to 10²¹ per cm³ that give the coefficient the carriers' own sign, and leave the Fermi level within 0.5 eV of the overlap. At 300, 600 and 900 K it is still rising at one of those limits. At 300, 600 and 900 K its coefficient is under 100 μV/K in size, so the carriers' own conduction of heat would leave a poor thermoelectric.", "The remaining notes are on the crystal's structure and ground state.", "The crystal lies 18 meV per atom above another structure of this formula, one from our own calculations in space group Imm2."]}, "run_times": {"this_property": ["r²SCAN+SOC single point with band energies, 10 runs (6 atoms, 400 k-points): from 9 s (bands at 30 k-points) to 20 s (bands at 130 k-points) on 16 vCPUs (AMD EPYC), summing to 2.5 min.", "Gaussian-process model of a hybrid's correction to the bands, 4 runs: 2 s each on 4 vCPUs (Intel Xeon), summing to 8 s.", "HSE06+SOC single point with band energies, 3 runs (6 atoms, 75 k-points, light settings): from 58 s to 64 s (both of those: bands at 12 k-points) on 16 vCPUs (AMD EPYC), summing to 3.1 min.", "BoltzTraP2, band interpolation and Boltzmann transport (6 atoms, 6 bands, 656 irreducible k-points): 16 s on 4 vCPUs (Intel Xeon).", "BoltzTraP2, band interpolation and search for valleys (6 atoms, 6 bands, 656 irreducible k-points): 13 s on 4 vCPUs (Intel Xeon).", "Together these used 92 vCPU-minutes."]}}